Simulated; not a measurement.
{"reaction": "[Zn(H₂O)₆]²⁺ + C₂H₃N₃ ⇌ [Zn(C₂H₃N₃)(H₂O)₅]²⁺ + H₂O", "what": "Binding of C₂H₃N₃, to give Zn(II) with 1 × 1,2,4-triazole, at a net charge of +2", "ligand": {"name": "1,2,4-triazole", "as_a_neutral_molecule": "C₂H₃N₃", "SMILES_without_its_movable_protons,_and_with_its_donors_numbered": "c1[n:3]c[n-:1][n:2]1"}, "about": "An equilibrium in water at 25 °C and infinite dilution, of the sort that decides what wet etches, cleans and polishes dissolve and keep in solution. A complex here has one central atom, and is given in its lowest form found, with whatever number of bound waters that has. Ions and ligands are crossed to fill series, so many of these species would really precipitate, polymerise or react further, or form too slowly to be seen, and none of that is considered.", "series": ["Binding of C₂H₃N₃, to give M(II) with 1 × 1,2,4-triazole, at a net charge of +2", "Binding of L, with a charge of 0, to give Zn(II) with 1 × L, at a net charge of +2", "Binding of C₂H₃N₃, to give Zn(II) with n × 1,2,4-triazole, at a net charge of +2"], "method": {"solvent": "There are two models of the water, both inside a continuum. The fuller one gives each solute 12 explicit outer waters, beyond any that are bound to its centre. The other has no outer waters. The continuum has no hydrogen bonds, and hydrates small or highly charged ions too weakly, so without outer waters a reaction that neutralises charge is often too favourable by many powers of ten.", "structures": "The learned potential OrbMol-v2, with a cheap continuum and corrections from DFT, searched the number of bound waters, the donors, the protons' places, the shape and the conformation. The lowest forms were then relaxed in B3LYP-D4 by PySCF, in C-PCM water with SMD's radii, with def2-SVP on H to F, def2-TZVP on heavier atoms (less the main groups' f functions), and diffuse functions on N, chalcogens and halogens. They were ranked by their free energy in ωB97M-V, the main method, less 8 kJ/mol for each bound water, which is our estimate of its gain from outer waters. The lowest was given outer waters, as were any close second and any likely form with one or two more bound waters, which may last only among outer ones. The lowest of those was then taken, by that method and the potential's vibrations, or by DFT's own where those were in doubt. It's used in every method. The model with no outer waters uses the form from which that cluster was begun, which needn't be its own lowest. Except under its clusters, a species is described below as it is with no outer waters.", "outer_waters": "The learned potential searched about 250 arrangements of the outer waters on that form, and B3LYP-D4 relaxed the whole of the likeliest cluster in which the solute keeps its protons and ligands. Its vibrations are from one-sided differences of DFT's forces, less the potential's estimate of their anharmonic error. A solute X has the chemical potential of X(H₂O)₁₂, less that of (H₂O)₁₂ at a twelfth of the liquid's concentration. One minimum so stands for the liquid's many arrangements. Bound waters may come off as it relaxes, which leaves more than 12 outer ones, and those further ones are subtracted at water's own chemical potential. The solute's conformation isn't searched again among the waters, so it may keep an inner hydrogen bond that they would really open. A free ligand, or an ion with only water's ligands, usually has the mean of two or three independent searches. Any CCSD(T) value with outer waters is ωB97M-V's, plus what CCSD(T) changes in the reaction without them, in which each proton is for this counted as H₃O⁺ less H₂O. There is none if a species has another form among the waters.", "free_energies": "All methods share the terms for nuclear motion: a rigid rotor with B3LYP-D4's unscaled harmonic vibrations, from differences of its forces, with Grimme's free-rotor entropy for modes under about 100 cm⁻¹. Small imaginary wavenumbers, which waters' nearly free turns often give, count as real. The terms include the spin's multiplicity and the symmetry number, which for a complex and its clusters is that of its donors on the nearest ideal polyhedron, halved if it's chiral and its ligand isn't. A linear complex has the whole molecule's, if that is larger. Other forms, conformers and orbital degeneracy aren't counted. Solutes are at 1 mol/L, and water is the pure liquid.", "energies": "Final energies are single points by PySCF, in the def2-TZVPD basis with density fitting, in SMD's continuum of water at 25 °C, with SMD18's radii for Br and I and at least 2 Å for each metal. Elements past Kr have def2's scalar-relativistic core potentials, and there is no other relativity, no spin–orbit coupling and no counterpoise correction. The second continuum is C-PCM, with 1.2 times the van der Waals radii (1.32 Å for H, and at least 2.4 Å for metals) and no surface tensions. The values in a vacuum are on the same structures. There most ions with two or more negative charges don't bind their last electrons, which only the basis holds in. CCSD(T) is a composite estimate of its basis limit in a vacuum, with ωB97M-V's solvation energy added: Hartree–Fock in quadruple zeta, MP2's correlation extrapolated from triple and quadruple zeta (both by PySCF), and Psi4's DLPNO-CCSD(T) less its local MP2 in triple zeta, with its normal cut-offs, but for a tight one on pairs and looser ones on triples. The bases are jun-cc-pV(n+d)Z for H, B to F and Al to Cl, cc-pwCVnZ for the d block, and aug-cc-pwCVnZ less its highest diffuse shell for the heavier p block, with core potentials from Cu on. The d block's outer cores and the heavier p block's d shells are correlated, and other cores are frozen. On 14 small reactions of ours, the local approximation was 0.014 eV (0.6% of their mean size) from canonical CCSD(T) on average, and at most 0.04 eV (3%), and bound every complex a little too weakly.", "water": "With outer waters, a water molecule's chemical potential is the step from (H₂O)₁₂ to (H₂O)₁₃, by the means of about 16 searches of each. Without them, it's that of one molecule in the continuum, at 55.34 mol/L.", "properties": "Charges, spins and Wiberg's bond orders are of ωB97M-V's orbitals in SMD, in intrinsic atomic orbitals that are built on the free atoms' Hartree–Fock orbitals. The frontier levels are that calculation's too, where the lowest empty one is often a diffuse state, and the dipole is about the centre of mass.", "tests": "Of 464 species that were searched again with twice the starts, 13 came out over 14 kJ/mol lower with outer waters, which is 2.5 powers of ten in a constant, and 13 as much higher. The largest fall was 25 kJ/mol. Of 925 searches of outer waters on ions that had several, 1 ended over 25 kJ/mol above their middle one, or the lower of two. Such a stray is left out, but wouldn't be noticed in a complex with a ligand, which nearly always has only one. In 189 reactions with no outer waters, ωB97M-V/def2-QZVPPD was 2.9 kJ/mol from the main method on average (4.2% of their free energies' mean size). In 189 reactions with no outer waters, ωB97M-V by Psi4 was 0.9 kJ/mol from the main method on average (1.3% of their free energies' mean size).", "runs": "The runs below include those on rival forms, whose warnings needn't apply to the forms that are used."}, "results": [{"model": "with 12 outer waters", "equation": "[Zn(H₂O)₆]²⁺ + C₂H₃N₃ ⇌ [Zn(C₂H₃N₃)(H₂O)₅]²⁺ + H₂O", "known_error": "Against 553 binding constants that were measured, or follow from measured constants, ωB97M-V's values with 12 outer waters were 2.5 powers of ten off on average (50% of their mean size), with a mean error of +1.8. The other methods' average misses were: PBE0-D3(BJ) 3.3, r²SCAN-D4 2.9, CCSD(T) 2.5 (on 131). Between like-charged cases that differ only in the ion or the ligand, the 2741 changes were off by 67% of their measured mean size, and 92% of the 1754 of a power of ten or more had the right sign. Within one oxidation state, the 2708 changes were off by 67% of their measured mean size, and 92% of the 1736 of a power of ten or more had the right sign. The check of ωB97M-V, whose marks were 2 powers of ten, 50% and 85%, was missed. For the 270 with a ligand that we class, like this one, as binding by one donor, the mean error was +0.3, with a standard deviation of 1.9. For the 78 with this case's charges, the mean error was +2.4, with a standard deviation of 1.8. For the 45 with this ion, the mean error was +2.7, with a standard deviation of 2.1. Too few have this ligand to give an error for those.", "scatter": "Independent searches of one solute's outer waters scatter by about 6 kJ/mol, which here is a standard deviation of about 1.3 in the value.", "log₁₀ K of binding": {"ωB97M-V": 3.9, "PBE0-D3(BJ)": 3.3, "r²SCAN-D4": 3.0, "CCSD(T)": 4.0}, "agreement": "The 4 methods agree in sign, and span 1.0, or 26% of ωB97M-V's value. They share the structures and the model of the water, whose errors aren't in that spread."}, {"model": "with no outer waters", "equation": "[Zn(H₂O)₆]²⁺ + C₂H₃N₃ ⇌ [Zn(C₂H₃N₃)(H₂O)₅]²⁺ + H₂O", "known_error": "Against 553 binding constants that were measured, or follow from measured constants, ωB97M-V's values with no outer waters were 9.3 powers of ten off on average (185% of their mean size), with a mean error of +9.3. The other methods' average misses were: PBE0-D3(BJ) 10.0, r²SCAN-D4 10.1, LC-ωPBE-D3(BJ) 10.4, CCSD(T) 9.1 (on 188). Between like-charged cases that differ only in the ion or the ligand, the 2741 changes were off by 121% of their measured mean size, and 93% of the 1754 of a power of ten or more had the right sign. Within one oxidation state, the 2708 changes were off by 120% of their measured mean size, and 93% of the 1736 of a power of ten or more had the right sign. The check of ωB97M-V, whose marks were 2 powers of ten, 50% and 85%, was missed. For the 270 with a ligand that we class, like this one, as binding by one donor, the mean error was +6.9, with a standard deviation of 5.1. For the 78 with this case's charges, the mean error was +4.3, with a standard deviation of 3.5. For the 45 with this ion, the mean error was +8.0, with a standard deviation of 5.3. Too few have this ligand to give an error for those.", "log₁₀ K of binding": {"ωB97M-V": 1.4, "PBE0-D3(BJ)": 1.8, "r²SCAN-D4": 1.1, "LC-ωPBE-D3(BJ)": 2.4, "CCSD(T)": 1.5}, "agreement": "The 5 methods agree in sign, and span 1.3, or 93% of ωB97M-V's value. They share the structures and the model of the water, whose errors aren't in that spread.", "in_another_continuum": {"ωB97M-V in C-PCM": 3.2}}], "free_energy's_parts_kJ_per_mol": {"ωB97M-V energy in a vacuum": -87.2, "ωB97M-V SMD solvation": 65.0, "B3LYP-D4 nuclear motion, with spin and symmetry": 14.1, "total with no outer waters": -8.1, "ωB97M-V change to the model with outer waters": -14.3, "total with 12 outer waters": -22.3}, "species": [{"species": "[Zn(H₂O)₆]²⁺", "spin": "singlet", "coordination_number": 6, "shape": "octahedral", "bonds_to_the_centre": [{"donor": "H₂O", "B3LYP-D4_lengths_Å": [2.12, 2.12, 2.121, 2.125, 2.128, 2.128], "ωB97M-V_bond_orders": [0.11, 0.11, 0.11, 0.11, 0.11, 0.11]}], "ωB97M-V_charges_e": {"Zn": 1.58, "H₂O, on average": 0.07}, "most_positive_proton": {"on": "O", "ωB97M-V_charge_e": 0.436, "B3LYP-D4_bond_length_Å": 0.971}, "ωB97M-V_levels_eV": {"highest filled": -12.048, "lowest empty": 0.319}, "ωB97M-V_dipole_D": 6.14, "ωB97M-V_SMD_solvation_energy_kJ_per_mol": -912.2, "CCSD_T1_diagnostic": 0.0096, "B3LYP-D4_zero_point_energy_kJ_per_mol": 382.4, "B3LYP-D4_symmetric_stretch_of_the_bonds_to_the_centre_cm⁻¹": 347, "symmetry_number": 24, "searched": {"relaxations by the learned potential": 264, "constitutions ranked by DFT": 9, "forms that DFT began to relax": 6}, "other_forms": [{"form": "[Zn(H₂O)₅]²⁺", "spin": "singlet", "shape": "trigonal bipyramidal", "donors": {"H₂O": 5}, "free_energy_above_it_with_no_outer_waters_kJ_per_mol": {"ωB97M-V": 15.4, "PBE0-D3(BJ)": 12.4, "r²SCAN-D4": 18.5, "LC-ωPBE-D3(BJ)": 10.0}}], "its_clusters_with_outer_waters": [{"hydrogen_bonds_given_to_the_outer_waters": 12, "hydrogen_bonds_taken_from_them": 5, "ωB97M-V_charge_on_them_e": 0.56, "B3LYP-D4_bonds_to_the_centre_Å": {"H₂O": [2.102, 2.126, 2.15, 2.161, 2.169, 2.171]}, "ωB97M-V_chemical_potential_less_that_with_no_outer_waters_kJ_per_mol": -14.2}, {"hydrogen_bonds_given_to_the_outer_waters": 12, "hydrogen_bonds_taken_from_them": 5, "ωB97M-V_charge_on_them_e": 0.54, "B3LYP-D4_bonds_to_the_centre_Å": {"H₂O": [2.125, 2.137, 2.139, 2.141, 2.162, 2.184]}, "ωB97M-V_chemical_potential_less_that_with_no_outer_waters_kJ_per_mol": -15.3}, {"hydrogen_bonds_given_to_the_outer_waters": 11, "hydrogen_bonds_taken_from_them": 4, "ωB97M-V_charge_on_them_e": 0.56, "B3LYP-D4_bonds_to_the_centre_Å": {"H₂O": [2.119, 2.123, 2.126, 2.138, 2.162, 2.198]}, "ωB97M-V_chemical_potential_less_that_with_no_outer_waters_kJ_per_mol": -17.9}]}, {"species": "C₂H₃N₃", "spin": "singlet", "the_ligands'_movable_protons_are_on": {"ring N (like atom 1)": 1}, "most_positive_proton": {"on": "N", "ωB97M-V_charge_e": 0.378, "B3LYP-D4_bond_length_Å": 1.02}, "ωB97M-V_most_negative_donor's_charge_e": -0.51, "ωB97M-V_levels_eV": {"highest filled": -10.079, "lowest empty": 1.347}, "ωB97M-V_dipole_D": 4.02, "ωB97M-V_SMD_solvation_energy_kJ_per_mol": -46.5, "CCSD_T1_diagnostic": 0.0138, "B3LYP-D4_zero_point_energy_kJ_per_mol": 157.5, "symmetry_number": 1, "searched": {"relaxations by the learned potential": 132, "constitutions ranked by DFT": 2, "forms that DFT began to relax": 2}, "its_clusters_with_outer_waters": [{"hydrogen_bonds_given_to_the_outer_waters": 1, "hydrogen_bonds_taken_from_them": 3, "ωB97M-V_charge_on_them_e": -0.1, "ωB97M-V_chemical_potential_less_that_with_no_outer_waters_kJ_per_mol": 20.5}, {"hydrogen_bonds_given_to_the_outer_waters": 1, "hydrogen_bonds_taken_from_them": 3, "ωB97M-V_charge_on_them_e": -0.1, "ωB97M-V_chemical_potential_less_that_with_no_outer_waters_kJ_per_mol": 21.4}, {"hydrogen_bonds_given_to_the_outer_waters": 1, "hydrogen_bonds_taken_from_them": 2, "ωB97M-V_charge_on_them_e": -0.1, "ωB97M-V_chemical_potential_less_that_with_no_outer_waters_kJ_per_mol": 20.8}]}, {"species": "[Zn(C₂H₃N₃)(H₂O)₅]²⁺", "spin": "singlet", "coordination_number": 6, "shape": "octahedral", "opposite_each_other": ["H₂O and H₂O", "H₂O and H₂O", "H₂O and ring N (like atom 3) of C₂H₃N₃"], "bonds_to_the_centre": [{"donor": "ring N (like atom 3) of C₂H₃N₃", "B3LYP-D4_lengths_Å": [2.074], "ωB97M-V_bond_orders": [0.17]}, {"donor": "H₂O", "B3LYP-D4_lengths_Å": [2.146, 2.149, 2.151, 2.152, 2.154], "ωB97M-V_bond_orders": [0.1, 0.1, 0.11, 0.1, 0.1]}], "ωB97M-V_charges_e": {"Zn": 1.56, "C₂H₃N₃": 0.1, "H₂O, on average": 0.07}, "the_ligands'_movable_protons_are_on": {"ring N (like atom 1)": 1}, "most_positive_proton": {"on": "O", "ωB97M-V_charge_e": 0.434, "B3LYP-D4_bond_length_Å": 0.971}, "ωB97M-V_levels_eV": {"highest filled": -10.613, "lowest empty": 0.319}, "ωB97M-V_dipole_D": 10.75, "ωB97M-V_SMD_solvation_energy_kJ_per_mol": -862.8, "CCSD_T1_diagnostic": 0.0112, "B3LYP-D4_zero_point_energy_kJ_per_mol": 480.3, "symmetry_number": 4, "searched": {"relaxations by the learned potential": 528, "constitutions ranked by DFT": 45, "forms that DFT began to relax": 10}, "other_forms": [{"form": "[Zn(C₂H₃N₃)(H₂O)₅]²⁺", "spin": "singlet", "shape": "octahedral", "donors": {"ring N (like atom 1) of C₂H₃N₃": 1, "H₂O": 5}, "the_ligands'_movable_protons_are_on": {"ring N (like atom 3)": 1}, "free_energy_above_it_with_no_outer_waters_kJ_per_mol": {"ωB97M-V": 8.3, "PBE0-D3(BJ)": 7.5, "r²SCAN-D4": 6.7, "LC-ωPBE-D3(BJ)": 8.5}}, {"form": "[Zn(C₂H₃N₃)(H₂O)₄]²⁺", "spin": "singlet", "shape": "trigonal bipyramidal", "donors": {"ring N (like atom 1) of C₂H₃N₃": 1, "H₂O": 4}, "the_ligands'_movable_protons_are_on": {"ring N (like atom 3)": 1}, "free_energy_above_it_with_no_outer_waters_kJ_per_mol": {"ωB97M-V": 13.0, "PBE0-D3(BJ)": 9.2, "r²SCAN-D4": 14.1, "LC-ωPBE-D3(BJ)": 7.4}}], "B3LYP-D4_harmonic_wavenumbers_cm⁻¹": "17i 14 38 50 65 71 79 89 97 99 109 123 129 134 144 169 186 189 226 264 293 294 327 385 388 394 403 417 544 548 549 553 562 649 674 706 908 915 989 1018 1079 1162 1195 1288 1333 1426 1517 1575 1575 1578 1578 1579 1583 3283 3293 3580 3747 3748 3748 3750 3751 3824 3826 3826 3826 3827", "B3LYP-D4_atoms_Å": "Zn 0.000 0.000 0.000; C 2.017 1.126 -2.078; N 1.680 0.943 -0.767; C 2.675 1.510 -0.086; N 3.554 2.002 -0.961; N 3.157 1.770 -2.231; H 1.408 0.778 -2.909; H 2.776 1.574 0.995; O 0.611 0.317 2.036; O -1.110 1.834 0.095; O -0.819 -0.420 -1.945; O -1.747 -0.956 0.815; O 0.999 -1.908 0.032; H 0.835 -0.496 2.518; H -2.144 -1.628 0.238; H 0.419 -2.686 0.020; H -2.075 1.729 0.110; H -1.719 -0.085 -2.088; H -0.860 -1.365 -2.164; H -0.043 0.773 2.591; H -0.929 2.462 -0.623; H 4.425 2.497 -0.761; H -1.608 -1.398 1.668; H 1.643 -2.053 -0.680", "forms_compared_with_outer_waters": {"about": "Each is from its own search, and as DFT left it. Their free energies are by ωB97M-V and the learned potential's vibrations, and are unsure by about 10 kJ/mol. ", "forms": [{"form": "[Zn(C₂H₃N₃)(H₂O)₅]²⁺", "spin": "singlet", "shape": "octahedral", "donors": {"ring N (like atom 3) of C₂H₃N₃": 1, "H₂O": 5}, "the_ligands'_movable_protons_are_on": {"ring N (like atom 1)": 1}, "free_energy_kJ_per_mol": 0}, {"form": "[Zn(C₂H₃N₃)(H₂O)₅]²⁺", "spin": "singlet", "shape": "octahedral", "donors": {"ring N (like atom 1) of C₂H₃N₃": 1, "H₂O": 5}, "the_ligands'_movable_protons_are_on": {"ring N (like atom 3)": 1}, "free_energy_kJ_per_mol": 10}]}, "its_clusters_with_outer_waters": [{"hydrogen_bonds_given_to_the_outer_waters": 11, "hydrogen_bonds_taken_from_them": 3, "ωB97M-V_charge_on_them_e": 0.55, "B3LYP-D4_bonds_to_the_centre_Å": {"ring N (like atom 3) of C₂H₃N₃": [2.105], "H₂O": [2.119, 2.142, 2.152, 2.188, 2.19]}, "ωB97M-V_chemical_potential_less_that_with_no_outer_waters_kJ_per_mol": -18.2}], "the_first_cluster's_B3LYP-D4_atoms_Å": "Zn 0.000 0.000 0.000; C 1.758 1.199 -2.280; N 1.679 0.803 -0.982; C 2.880 1.091 -0.477; N 3.634 1.635 -1.433; N 2.936 1.711 -2.586; H 0.944 1.115 -2.995; H 3.213 0.921 0.544; O 0.803 0.565 1.915; O -0.964 1.911 -0.094; O -0.959 -0.493 -1.904; O -1.672 -0.863 0.975; O 0.999 -1.947 0.060; H 1.223 -0.219 2.330; H -2.175 -1.495 0.419; H 0.433 -2.678 -0.293; H -1.723 2.033 0.530; H -1.202 0.340 -2.380; H -0.386 -1.027 -2.505; H 0.096 0.825 2.552; H -1.290 2.095 -1.002; H 4.621 1.974 -1.371; H -1.515 -1.293 1.848; H 1.794 -1.953 -0.533; O -1.088 -1.784 3.486; H -1.503 -2.544 3.920; H -0.134 -2.008 3.364; O -2.855 2.226 1.840; H -2.382 1.744 2.559; H -3.667 1.718 1.690; O 6.251 2.551 -1.365; H 6.371 3.358 -0.839; H 6.885 1.919 -0.992; O 1.514 -2.000 2.721; H 2.302 -2.465 3.037; H 1.444 -2.175 1.750; O -1.612 1.982 -2.802; H -1.047 2.446 -3.473; H -2.528 2.131 -3.080; O 2.971 -2.167 -1.835; H 3.498 -1.381 -2.042; H 2.252 -2.181 -2.507; O -0.153 3.294 -4.696; H -0.457 3.027 -5.576; H 0.835 3.289 -4.755; O -0.507 -3.841 -1.227; H -0.525 -4.791 -1.037; H -1.439 -3.521 -1.173; O -2.766 -2.341 -1.080; H -2.302 -1.619 -1.570; H -3.666 -2.391 -1.435; O -1.269 0.943 3.697; H -1.120 1.318 4.578; H -1.317 -0.034 3.817; O 2.610 3.360 -4.828; H 2.904 2.774 -4.090; H 2.959 2.950 -5.634; O 0.600 -2.316 -3.231; H 0.215 -3.030 -2.670; H 0.444 -2.581 -4.150"}], "run_times": ["a search by a learned potential (OrbMol-v2, with a cheap continuum), with single points by B3LYP-D4 in C-PCM water in PySCF, 4 runs (3 to 24 atoms): 18 to 644 s each on 8 vCPUs (AMD EPYC).", "relaxation of the likeliest forms by B3LYP-D4 in C-PCM water, in PySCF, 3 runs (19 to 24 atoms): 118 to 741 s each on 8 vCPUs (AMD EPYC).", "a search by a learned potential (OrbMol-v2, with a cheap continuum), with single points and forces by B3LYP-D4 in C-PCM water in PySCF, 3 runs (19 to 24 atoms): 164 to 517 s each on 8 vCPUs (AMD EPYC).", "relaxation of the likeliest forms by B3LYP-D4 in C-PCM water, in PySCF, 2 runs (3 to 8 atoms): 17 to 44 s each on 4 vCPUs (AMD EPYC).", "vibrations by B3LYP-D4 in C-PCM water, in PySCF, 2 runs (3 to 8 atoms): 5 to 62 s each on 4 vCPUs (AMD EPYC).", "def2-TZVPD single points in PySCF, in four functionals in SMD water, and in ωB97M-V also in C-PCM and a vacuum, 9 runs (3 to 24 atoms): 11 to 878 s each on 4 vCPUs (AMD EPYC).", "vibrations by B3LYP-D4 in C-PCM water, in PySCF, 5 runs (16 to 24 atoms): 155 to 668 s each on 16 vCPUs (AMD EPYC).", "a search of outer waters by a learned potential (OrbMol-v2, with a cheap continuum), 8 runs (44 to 60 atoms): 694 to 1,326 s each on 32 vCPUs (AMD EPYC, Intel Xeon).", "relaxation with outer waters by B3LYP-D4 in C-PCM water, in PySCF, 8 runs (44 to 60 atoms): 395 to 1,723 s each on 16 vCPUs (AMD EPYC, Intel Xeon).", "vibrations with outer waters by B3LYP-D4 in C-PCM water, in PySCF, 12 runs (44 to 60 atoms): 1,163 to 2,474 s each on 32 vCPUs (AMD EPYC, Intel Xeon).", "def2-TZVPD single points in PySCF, in three functionals in SMD water, 6 runs (44 to 55 atoms): 509 to 1,275 s each on 16 vCPUs (AMD EPYC, Intel Xeon).", "def2-TZVPD single points in PySCF, in three functionals in SMD water, 2 runs (60 atoms): 760 to 1,069 s each on 32 vCPUs (AMD EPYC, Intel Xeon)."]}